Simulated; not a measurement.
{"formula": "VCrMnIr", "space_group": "F-43m", "property": "magnetic ground state among collinear orders", "method": {"name": "r²SCAN", "program": "dft", "known_error": "On metals of V to Ni other than oxides and halides in our tests, it told rightly whether a magnet has a net moment or is an antiferromagnet in 82 of 96, made strong magnets' net moments 14% too large on average, and gave moments to 13 of 22 that have no magnetic order. Its competing phases and elements may have used any of our builds. Put on one zero, their energies agreed within 0.13 meV per atom in nine of ten, but about one magnetic run in fifty ended in another state."}, "notes": ["The moments are spins alone, and a site's is that within a sphere whose radius is about 0.4 of its atom's shortest bond.", "The values with spin–orbit coupling rest on a further run, with no atom moved and the spins started along c. All the others leave it out.", "The polarisation is averaged over about 0.1 eV.", "Moments that are too large can reverse the polarisation's sign, as they do in iron.", "r²SCAN puts the magnetic metals Cr, Fe and Co too low in energy beside many of their compounds, so one that has been made can seem unstable, most of all where that element is among its competing phases.", "In our tests r²SCAN made most magnetic metals' net moments too large, a few by over half. A weak moment can be several times too large, and even a large one may not be real."], "caution": "Some of these results are doubtful; see the notes after them.", "values": {"magnetic_order": "ferrimagnetic", "kind_of_order_is_decided_in_this_method": true, "net_moment_μB_per_formula_unit": 2.92, "magnetisation_T": 0.62, "site_moments_μB": {"V": 1.32, "Cr": -2.34, "Mn": 3.68, "Ir": 0.19}, "spin_polarisation_at_fermi_level_percent": 83, "with_spin_orbit": {"sizes_of_spin_moments_μB": {"V": 1.31, "Cr": 2.32, "Mn": 3.67, "Ir": 0.18}, "net_spin_moment_μB_per_formula_unit": 2.91}, "without_it_on_the_same_k_points": {"sizes_of_spin_moments_μB": {"V": 1.32, "Cr": 2.34, "Mn": 3.68, "Ir": 0.19}, "net_spin_moment_μB_per_formula_unit": 2.91}, "list_of_orders": [{"order": "the ground state's order (spins opposed in all of the Cr–V pairs at 2.61 Å and all of the Cr–Mn pairs at 2.61 Å)", "energy_meV_per_magnetic_atom": 0}, {"order": "spins opposed in 3/4 of the Cr–V pairs at 2.61 Å and 3/4 of the Cr–Mn pairs at 2.61 Å (0.8 μB on V)", "energy_meV_per_magnetic_atom": 157}, {"order": "spins opposed in half of the Cr–V pairs at 2.61 Å and half of the Cr–Mn pairs at 2.61 Å (0.6 μB on V)", "energy_meV_per_magnetic_atom": 217}]}, "structure": {"cell": {"a": 6.018}, "sites": [["V", "4a", 0, 0, 0], ["Cr", "4c", 0.25, 0.25, 0.25], ["Mn", "4b", 0.5, 0.5, 0.5], ["Ir", "4d", 0.75, 0.75, 0.75]], "relaxed_in": "r²SCAN", "starting_structure": "a calculated one from the Alexandria database"}, "ground_state": {"method": "r²SCAN", "program": "dft", "energy_above_hull_meV_per_atom": 59}, "notes_on_the_results": {"notes": ["By their coarse meshes of k-points, the list's energies can be several meV off.", "Spins are opposed in all of the Cr–Mn pairs at 2.61 Å and in all of the Cr–V pairs at 2.61 Å.", "This is the lowest state found from ten collinear starts. The list's distances and energies, per V or Cr or Mn atom, are from rougher runs with fewer k-points, on the structure relaxed from parallel spins. Some spins of a parallel start turned over by themselves, so there is no relaxed parallel state to compare with. One of the rougher runs did end with its spins parallel on Cr and Mn with V opposed (0.9 μB on V), at +315 on the list's scale. The list leaves out further states, from +234 up."]}}